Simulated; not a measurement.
{"material": "Hf0.5Zr0.5O2 with Gd on 3.12% of the cation sites and Ta on 3.12% of the cation sites, stress-free", "series": ["Hf0.5Zr0.5O2 with 1 X on cation sites and 1 Ta on cation sites, in a cell of 32 formula units, stress-free: the element X changes", "Fluorite oxides with 1 Gd on cation sites and 1 Ta on cation sites, in a cell of 32 formula units, stress-free: the host changes", "Hf0.5Zr0.5O2 with n Gd on cation sites and n Ta on cation sites, in a cell of 32 formula units, stress-free: the number n changes"], "method": "Plane-wave PAW DFT in our DFT code, with static nuclei, in a neutral periodic cell of 32 formula units, Hf15Zr15GdTaO64. Structures were searched with the learned potential PET-MAD, which also proposed the steps, and relaxed on r²SCAN+rVV10's forces at the k-point (¼, ¼, ¼). Values in r²SCAN, PBEsol and LDA are each relaxed again in that functional, on its own lattice, and HSE06's are single points on the r²SCAN+rVV10 structures. Energies, gaps and charges are taken on four k-points that include Γ, after a search for lower electronic states, which also tries spin in the main method, and in the others if the gap is narrow. A gap is between the last filled and the first empty level there, a defect's included. The smooth cutoff is centred at 570 eV, or 510 eV in HSE06. The cell's edges are free and its angles held, but for the monoclinic phase's own. The polar phase's long axis is a, its polar and spacer layers alternate along b, and its polar axis is c. Space groups are those of the pure oxides. Each phase was tested for a plateau by relaxing its atoms further, towards 0.001 eV/Å, and then its cell if they moved, and any fall of over 0.5 meV per formula unit was kept. The cations are in one fixed quasi-random arrangement. The 4f shell of Gd is held in the core. Coordinations are Hoppe's effective ones, with their weighted bond lengths. The search for the tetragonal phase leans against forms in which Hf and Zr lose their eighth bond, and of two searches for a sevenfold phase, one that keeps it whole is preferred to one that half collapses. Two cells' levels are lined up by the mean electrostatic potential at their O atoms. There is no vibrational, surface or interface energy.", "known_errors": ["The checks against measurements give mean differences, for r²SCAN+rVV10 unless another method is named. Our marks were set beforehand. A value's is in brackets, and changes between compositions or stresses have to be within 50% of their size, with 80% going the right way.", "The polar phase's lattice constants, against measured ones of HfO2 with Ce, Y or Zr and of ZrO2: 0.6% off on 16 values (mark 1%). This met our marks.", "The HSE06 gap, against a film of Hf0.5Zr0.5O2: 6% too high on 1 value (mark 10%). This met our marks.", "The tetragonal phase's energy over the monoclinic's at 0 K, against the heats of that change in hot HfO2 and ZrO2: 28% too high on 2 values (mark 30%); the change is 98% off. This missed our marks.", "Whether the dopants with which one lab found a high remanent polarisation (Y, La, Sr, Ba, Nd, Sm and Er) favour polar over monoclinic HfO2, at 6.25%, more than those with a low one (Al, Ga, In, Mg, Co and Ni): 42 of 42 pairs go the right way. This met our marks. The order within either group wasn't tested.", "Which way HfO2's phases move with more Y, Sr, Ba, Mg or Ce, against experiment: 5 of 6 go the right way. This met our marks. The wrong one is Mg's.", "Other dopants weren't checked, nor the effects of vacancies or strain.", "VASP's r²SCAN+rVV10 differs by 6% on 23 energies (of 36 meV per formula unit on average).", "In undoped crystals, on 33 energies (of 47 meV per formula unit on average), the differences from the RPA are 6% for r²SCAN+rVV10, 33% for r²SCAN, 13% for PBEsol, 35% for LDA and 50% for HSE06.", "A doped cell's stress-free phases are searched twice, the second time harder. So a lower form may remain.", "Another quasi-random arrangement of the dopants changed 84 energies between phases by 24% on average, and 28 meV per formula unit at most."], "doubts": ["Some of these results are doubtful; see the notes after them."], "energy_over_the_polar_phase_meV_per_formula_unit": {"monoclinic (P2₁/c)": {"r²SCAN+rVV10": -34.4, "r²SCAN": -50.7, "PBEsol": -52.0, "LDA": -40.1, "HSE06": -60.0, "methods_agree_on_the_sign": "yes"}, "antipolar orthorhombic (Pbca)": {"r²SCAN+rVV10": -17.3, "r²SCAN": -13.1, "PBEsol": -14.2, "LDA": -16.5, "HSE06": -10.4, "methods_agree_on_the_sign": "yes"}, "tetragonal (P4₂/nmc)": {"r²SCAN+rVV10": 47.8, "r²SCAN": 49.6, "PBEsol": 45.2, "LDA": 34.4, "HSE06": 48.0, "methods_agree_on_the_sign": "yes"}, "non-polar orthorhombic (Pbcn)": {"r²SCAN+rVV10": 81.0, "r²SCAN": 40.0, "PBEsol": 78.9, "HSE06": 14.7, "methods_agree_on_the_sign": "yes among these, but there is no value in LDA"}}, "lowest_of_these": {"r²SCAN+rVV10": "monoclinic", "r²SCAN": "monoclinic", "PBEsol": "monoclinic", "LDA": "monoclinic", "HSE06": "monoclinic"}, "r²SCAN+rVV10_over_the_polar_phase_in_two_other_quasi_random_arrangements_searched_once_meV_per_formula_unit": [{"monoclinic": -34.5, "antipolar": -16.6, "tetragonal": 42.0, "Pbcn": 77.7}, {"monoclinic": -35.1, "antipolar": -15.9, "tetragonal": 47.3, "Pbcn": 80.2}], "changes": {"from": "Hf0.5Zr0.5O2, stress-free", "the monoclinic (P2₁/c) phase's energy over the polar phase's, in meV per formula unit": {"r²SCAN+rVV10": 4.5, "r²SCAN": 5.0, "PBEsol": 4.4, "LDA": 4.1, "HSE06": 5.6, "methods_agree_on_the_sign": "yes"}, "the antipolar orthorhombic (Pbca) phase's energy over the polar phase's, in meV per formula unit": {"r²SCAN+rVV10": -0.5, "r²SCAN": -0.1, "PBEsol": -0.2, "LDA": -0.6, "HSE06": 0.1, "methods_agree_on_the_sign": "too close to tell"}, "the tetragonal (P4₂/nmc) phase's energy over the polar phase's, in meV per formula unit": {"r²SCAN+rVV10": -6.1, "r²SCAN": -6.8, "PBEsol": -5.3, "LDA": -4.8, "HSE06": -6.2, "methods_agree_on_the_sign": "yes"}, "the non-polar orthorhombic (Pbcn) phase's energy over the polar phase's, in meV per formula unit": {"r²SCAN+rVV10": -7.3, "r²SCAN": -6.5, "PBEsol": -6.6, "HSE06": -4.8, "methods_agree_on_the_sign": "yes among these, but there is no value in LDA"}, "the polar phase's gap, in eV": {"r²SCAN+rVV10": -0.38, "r²SCAN": -0.37, "PBEsol": -0.33, "LDA": -0.36, "HSE06": -0.38, "methods_agree_on_the_sign": "yes"}, "the polar phase's last filled and first empty levels, in eV": {"HSE06": [0.01, -0.37]}}, "phases": {"polar orthorhombic (Pca2₁)": {"search": "PET-MAD relaxed 51 starts, of which 51 kept this phase, and r²SCAN+rVV10 refined 2.", "r²SCAN+rVV10": {"a_b_c_A": [5.257, 5.047, 5.071], "volume_per_cation_site_A3": 33.64, "by_element": {"Gd": {"coordination": 6.8, "bond_A": 2.286, "bader_charge_e": 2.21}, "Hf": {"coordination": 6.8, "bond_A": 2.134, "bader_charge_e": 2.73}, "Zr": {"coordination": 6.7, "bond_A": 2.145, "bader_charge_e": 2.69}, "Ta": {"coordination": 6.6, "bond_A": 2.046, "bader_charge_e": 3.04}, "O": {"coordination": 3.4, "bond_A": 2.137, "bader_charge_e": -1.35}}, "mean_anion_shifts_from_fluorite_A": {"tetragonal_along_a": 0.355, "polar_along_c": 0.287, "antipolar_along_c": 0.283}, "rms_shift_from_the_pure_phase_A": 0.06}, "r²SCAN": {"a_b_c_A": [5.273, 5.059, 5.087]}, "PBEsol": {"a_b_c_A": [5.249, 5.042, 5.064]}, "LDA": {"a_b_c_A": [5.203, 5.005, 5.022]}, "gap_eV": {"r²SCAN+rVV10": 4.2, "r²SCAN": 4.21, "PBEsol": 3.7, "LDA": 3.69, "HSE06": 5.34}}, "monoclinic (P2₁/c)": {"search": "PET-MAD relaxed 51 starts, of which 51 kept this phase, and r²SCAN+rVV10 refined 2.", "r²SCAN+rVV10": {"a_b_c_A": [5.273, 5.115, 5.216], "angles_deg": [90.0, 90.0, 99.1], "volume_per_cation_site_A3": 34.73, "by_element": {"Gd": {"coordination": 6.8, "bond_A": 2.277, "bader_charge_e": 2.19}, "Hf": {"coordination": 6.7, "bond_A": 2.129, "bader_charge_e": 2.72}, "Zr": {"coordination": 6.7, "bond_A": 2.141, "bader_charge_e": 2.68}, "Ta": {"coordination": 6.6, "bond_A": 2.046, "bader_charge_e": 3.04}, "O": {"coordination": 3.4, "bond_A": 2.134, "bader_charge_e": -1.35}}}, "r²SCAN": {"a_b_c_A": [5.316, 5.141, 5.21], "angles_deg": [90.0, 90.0, 99.4]}, "PBEsol": {"a_b_c_A": [5.286, 5.119, 5.201], "angles_deg": [90.0, 90.0, 99.5]}, "LDA": {"a_b_c_A": [5.227, 5.073, 5.169], "angles_deg": [90.0, 90.0, 99.5]}, "gap_eV": {"r²SCAN+rVV10": 4.12, "r²SCAN": 4.08, "PBEsol": 3.57, "LDA": 3.59, "HSE06": 5.23}, "last_filled_and_first_empty_levels'_shifts_from_the_polar_phase_eV": {"HSE06": [0.0, -0.11]}}, "antipolar orthorhombic (Pbca)": {"search": "PET-MAD relaxed 51 starts, of which 51 kept this phase, and r²SCAN+rVV10 refined 2.", "r²SCAN+rVV10": {"a_b_c_A": [5.244, 5.019, 5.073], "volume_per_cation_site_A3": 33.38, "by_element": {"Gd": {"coordination": 6.9, "bond_A": 2.29, "bader_charge_e": 2.21}, "Hf": {"coordination": 6.8, "bond_A": 2.136, "bader_charge_e": 2.73}, "Zr": {"coordination": 6.8, "bond_A": 2.147, "bader_charge_e": 2.69}, "Ta": {"coordination": 6.7, "bond_A": 2.051, "bader_charge_e": 3.04}, "O": {"coordination": 3.4, "bond_A": 2.139, "bader_charge_e": -1.35}}}, "r²SCAN": {"a_b_c_A": [5.254, 5.033, 5.088]}, "PBEsol": {"a_b_c_A": [5.237, 5.014, 5.066]}, "LDA": {"a_b_c_A": [5.198, 4.975, 5.023]}, "gap_eV": {"r²SCAN+rVV10": 4.24, "r²SCAN": 4.22, "PBEsol": 3.72, "LDA": 3.73, "HSE06": 5.37}, "last_filled_and_first_empty_levels'_shifts_from_the_polar_phase_eV": {"HSE06": [-0.13, -0.09]}}, "tetragonal (P4₂/nmc)": {"search": "PET-MAD relaxed 51 starts, of which 51 kept this phase, and r²SCAN+rVV10 refined 8.", "r²SCAN+rVV10": {"a_b_c_A": [5.202, 5.074, 5.071], "volume_per_cation_site_A3": 33.46, "by_element": {"Gd": {"coordination": 7.7, "bond_A": 2.323, "bader_charge_e": 2.22}, "Hf": {"coordination": 6.5, "bond_A": 2.138, "bader_charge_e": 2.74}, "Zr": {"coordination": 6.6, "bond_A": 2.152, "bader_charge_e": 2.7}, "Ta": {"coordination": 4.6, "bond_A": 1.948, "bader_charge_e": 3.0}, "O": {"coordination": 3.3, "bond_A": 2.142, "bader_charge_e": -1.36}}, "rms_shift_from_the_pure_phase_A": 0.09, "share_of_Hf_and_Zr_with_eight_bonds_of_those_that_vacancies_allow": 1}, "r²SCAN": {"a_b_c_A": [5.231, 5.086, 5.083]}, "PBEsol": {"a_b_c_A": [5.183, 5.067, 5.063]}, "LDA": {"a_b_c_A": [5.116, 5.028, 5.023]}, "gap_eV": {"r²SCAN+rVV10": 4.45, "r²SCAN": 4.47, "PBEsol": 3.95, "LDA": 3.87, "HSE06": 5.6}, "last_filled_and_first_empty_levels'_shifts_from_the_polar_phase_eV": {"HSE06": [-0.16, 0.1]}}, "non-polar orthorhombic (Pbcn)": {"search": "PET-MAD relaxed 51 starts, of which 51 kept this phase, and r²SCAN+rVV10 refined 2.", "r²SCAN+rVV10": {"a_b_c_A": [5.682, 4.968, 5.204], "volume_per_cation_site_A3": 36.72, "by_element": {"Gd": {"coordination": 5.9, "bond_A": 2.267, "bader_charge_e": 2.23}, "Hf": {"coordination": 5.8, "bond_A": 2.081, "bader_charge_e": 2.74}, "Zr": {"coordination": 5.8, "bond_A": 2.095, "bader_charge_e": 2.7}, "Ta": {"coordination": 5.7, "bond_A": 1.988, "bader_charge_e": 3.05}, "O": {"coordination": 2.9, "bond_A": 2.086, "bader_charge_e": -1.36}}}, "r²SCAN": {"a_b_c_A": [5.733, 4.958, 5.232]}, "PBEsol": {"a_b_c_A": [5.696, 4.956, 5.202]}, "gap_eV": {"r²SCAN+rVV10": 4.74, "r²SCAN": 4.74, "PBEsol": 4.23, "HSE06": 5.88}, "last_filled_and_first_empty_levels'_shifts_from_the_polar_phase_eV": {"HSE06": [-0.35, 0.2]}}}, "r²SCAN+rVV10_structure_of_the_polar_phase": {"cell_A": [[10.515, 0.0, 0.0], [0.0, 10.095, 0.0], [0.0, 0.0, 10.142]], "fractional_positions": {"Gd": "0.0111 0.0062 0.0003", "Hf": "0.0169 0.0092 0.5004; 0.9848 0.2402 0.7496; 0.0163 0.5094 0.5003; 0.9827 0.7423 0.2530; 0.2662 0.2421 0.5003; 0.2666 0.7416 0.5009; 0.4854 0.2428 0.2524; 0.4842 0.2404 0.7508; 0.5165 0.5080 0.9999; 0.5167 0.5065 0.5010; 0.4837 0.7414 0.2486; 0.7336 0.0098 0.7502; 0.7648 0.2426 0.0009; 0.7671 0.2411 0.5017; 0.7665 0.7393 0.9976", "Zr": "0.9844 0.2428 0.2522; 0.0142 0.5082 0.9995; 0.9831 0.7406 0.7489; 0.2349 0.0093 0.2518; 0.2349 0.0087 0.7475; 0.2641 0.2401 0.9968; 0.2349 0.5076 0.7504; 0.2678 0.7418 0.9978; 0.5157 0.0087 0.0008; 0.5158 0.0081 0.4992; 0.4863 0.7407 0.7490; 0.7349 0.0108 0.2490; 0.7334 0.5102 0.2504; 0.7344 0.5063 0.7488; 0.7649 0.7427 0.5007", "Ta": "0.2333 0.5103 0.2494", "O": "0.1372 0.1523 0.1316; 0.1171 0.1456 0.3781; 0.1326 0.1452 0.6228; 0.1243 0.1531 0.8693; 0.0704 0.4177 0.1895; 0.1869 0.4131 0.4234; 0.0668 0.4090 0.6774; 0.1845 0.4126 0.9341; 0.1400 0.6408 0.1298; 0.1179 0.6431 0.3736; 0.1353 0.6430 0.6232; 0.1164 0.6424 0.8756; 0.0724 0.9064 0.1959; 0.1869 0.9123 0.4384; 0.0645 0.9115 0.6814; 0.1927 0.9058 0.9235; 0.3843 0.1133 0.1265; 0.3671 0.1081 0.3763; 0.3841 0.1078 0.6244; 0.3689 0.1041 0.8747; 0.3142 0.3522 0.1886; 0.4342 0.3397 0.4325; 0.3155 0.3387 0.6803; 0.4325 0.3410 0.9301; 0.3809 0.6003 0.1284; 0.3604 0.6024 0.3709; 0.3845 0.6048 0.6222; 0.3691 0.6044 0.8749; 0.3206 0.8415 0.1785; 0.4343 0.8370 0.4289; 0.3181 0.8383 0.6785; 0.4391 0.8365 0.9323; 0.6317 0.1479 0.1259; 0.6168 0.1472 0.3756; 0.6343 0.1451 0.6258; 0.6146 0.1448 0.8756; 0.5652 0.4100 0.1800; 0.6839 0.4099 0.4321; 0.5647 0.4087 0.6798; 0.6812 0.4092 0.9313; 0.6313 0.6459 0.1255; 0.6123 0.6439 0.3760; 0.6336 0.6426 0.6251; 0.6180 0.6436 0.8759; 0.5669 0.9109 0.1833; 0.6844 0.9117 0.4312; 0.5659 0.9113 0.6807; 0.6861 0.9117 0.9314; 0.8756 0.1155 0.1320; 0.8678 0.1066 0.3783; 0.8843 0.1044 0.6252; 0.8588 0.1146 0.8700; 0.8196 0.3482 0.1777; 0.9339 0.3414 0.4328; 0.8172 0.3387 0.6799; 0.9364 0.3378 0.9324; 0.8846 0.6099 0.1249; 0.8666 0.6064 0.3755; 0.8842 0.6044 0.6235; 0.8652 0.5966 0.8747; 0.8198 0.8437 0.1763; 0.9347 0.8392 0.4316; 0.8141 0.8401 0.6800; 0.9292 0.8241 0.9244"}}, "notes_on_the_results": {"doubts": ["In LDA, the Pbcn phase relaxed to a structure nearer to the polar phase. It ended 0.06 Å rms from the pure polar phase, with 0 atoms over 0.7 Å from its sites, and 2% of the way to another variant of it."]}, "run_times": ["one phase's search with PET-MAD, and its r²SCAN+rVV10 relaxations in our DFT code, 2 runs (96 atoms): 256 to 271 s each on 4 vCPUs (AMD EPYC).", "one phase's search with PET-MAD, and its r²SCAN+rVV10 relaxations in our DFT code, 18 runs (96 atoms): 194 to 857 s each on 8 vCPUs (AMD EPYC).", "tighter r²SCAN+rVV10 relaxations of the phases in our DFT code, 15 runs (96 atoms): 50 to 138 s each on 8 vCPUs (AMD EPYC, Intel Xeon).", "r²SCAN+rVV10 single points in our DFT code, with a search for lower electronic states and Bader charges (96 atoms): 1,490 s on 16 vCPUs (AMD EPYC).", "the phases, bands and saddle relaxed again in r²SCAN, in our DFT code, with steps from PET-MAD (96 atoms): 2,388 s on 8 vCPUs (AMD EPYC).", "tighter r²SCAN relaxations of the phases in our DFT code (96 atoms): 235 s on 8 vCPUs (AMD EPYC).", "r²SCAN single points in our DFT code, with a search for lower electronic states (96 atoms): 687 s on 16 vCPUs (AMD EPYC).", "the phases, bands and saddle relaxed again in PBEsol, in our DFT code, with steps from PET-MAD (96 atoms): 1,920 s on 8 vCPUs (AMD EPYC).", "tighter PBEsol relaxations of the phases in our DFT code (96 atoms): 371 s on 8 vCPUs (Intel Xeon).", "PBEsol single points in our DFT code, with a search for lower electronic states (96 atoms): 333 s on 16 vCPUs (AMD EPYC).", "the phases, bands and saddle relaxed again in LDA, in our DFT code, with steps from PET-MAD (96 atoms): 3,190 s on 8 vCPUs (AMD EPYC).", "tighter LDA relaxations of the phases in our DFT code (96 atoms): 257 s on 8 vCPUs (Intel Xeon).", "LDA single points in our DFT code, with a search for lower electronic states (96 atoms): 271 s on 16 vCPUs (AMD EPYC).", "HSE06 single points in our DFT code, with a search for lower electronic states (96 atoms): 105 s on one H200.", "r²SCAN+rVV10 single points in our DFT code, with a search for lower electronic states, 3 runs (96 atoms): 85 to 182 s each on 16 vCPUs (AMD EPYC).", "HSE06 single points in our DFT code, with a search for lower electronic states (96 atoms): 93 s on one H100."]}